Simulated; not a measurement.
{"series": "Knocking atoms off a monolayer of MoS₂, then modified (added F: 8 in the cell, or 5.7 per nm²), along the normal", "what_changes": "the kicked atoms", "about": "These values are gathered from the members' own records, and the series may have further members that aren't given here. A pair of members is compared in the methods that have both. The methods disagree on it if two put it in opposite orders, each by more than any stated margin, and it's otherwise too close to tell if one is within that margin. Signs are counted likewise. A percentage is null where the mean size is within the margin. Agreement between methods doesn't show that they're right.", "quantities": [{"quantity": "the frozen removal energy, in eV", "methods_and_checks": ["In VASP, on few k-points. The energy to take the kicked atoms far away with every atom frozen, theirs and the slab's, as single points on the r²SCAN structure. The slab and the free atoms are each neutral, and each the lowest that a few starting spins led to. The other methods start from r²SCAN's electronic states, and only rVV10 has long-range dispersion. Nothing relaxes, so it's more than a desorption energy. It can't be measured."], "members": [{"member": "MoF₆S₂ from atom 27, with 1 bond to S", "r²SCAN": 0.8, "r²SCAN+rVV10": 1.23, "PBEsol": 0.72, "RPBE": 0.05, "HSE06": 0.52}, {"member": "S from atom 39, with 3 bonds to F, Mo and S", "note": "Its own record lists doubts.", "r²SCAN": 7.33, "r²SCAN+rVV10": 7.44, "PBEsol": 8.15, "RPBE": 6.72, "HSE06": 7.14}, {"member": "S from atom 43, with 1 bond to S", "note": "Its own record lists doubts.", "r²SCAN": 3.75, "r²SCAN+rVV10": 3.87, "PBEsol": 4.16, "RPBE": 3.45, "HSE06": 3.75}, {"member": "S₂F from atom 39, with 1 bond to Mo", "note": "Its own record lists doubts.", "r²SCAN": 0.47, "r²SCAN+rVV10": 0.67, "PBEsol": 0.76, "RPBE": 0.15, "HSE06": 0.02}], "agreement": {"margin": 0.1, "all methods": {"on_each_member's_sign": {"agree": 2, "disagree": 0, "too_close_to_tell": 2}, "on_each_pair's_order": {"agree": 5, "disagree": 0, "too_close_to_tell": 1}}, "r²SCAN+rVV10 against r²SCAN": {"on_each_member's_sign": {"agree": 4, "disagree": 0}, "on_each_pair's_order": {"agree": 6, "disagree": 0}, "mean_difference": 0.215, "mean_absolute_difference_as_percent_of_the_mean_size": 7.0, "mean_absolute_difference_in_changes_between_members_as_percent_of_their_mean_size": 4.4}, "PBEsol against r²SCAN": {"on_each_member's_sign": {"agree": 4, "disagree": 0}, "on_each_pair's_order": {"agree": 5, "disagree": 0, "too_close_to_tell": 1}, "mean_difference": 0.36, "mean_absolute_difference_as_percent_of_the_mean_size": 13.0, "mean_absolute_difference_in_changes_between_members_as_percent_of_their_mean_size": 12.0}, "RPBE against r²SCAN": {"on_each_member's_sign": {"agree": 3, "disagree": 0, "too_close_to_tell": 1}, "on_each_pair's_order": {"agree": 5, "disagree": 0, "too_close_to_tell": 1}, "mean_difference": -0.495, "mean_absolute_difference_as_percent_of_the_mean_size": 16.0, "mean_absolute_difference_in_changes_between_members_as_percent_of_their_mean_size": 7.0}, "HSE06 against r²SCAN": {"on_each_member's_sign": {"agree": 3, "disagree": 0, "too_close_to_tell": 1}, "on_each_pair's_order": {"agree": 6, "disagree": 0}, "mean_difference": -0.23, "mean_absolute_difference_as_percent_of_the_mean_size": 7.4, "mean_absolute_difference_in_changes_between_members_as_percent_of_their_mean_size": 6.1}}}]}